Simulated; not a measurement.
{"formula": "Rb2Sr2(CO3)3", "space_group": "I2_13", "property": "surface energy and band edges", "of": {"face": "(1 1 1)", "terminations": ["3 O, with 3 O at 0.59 Å and C3O3 at 0.71 Å beneath it as cut", "3 O, with 3 Rb at 0.19 Å, 3 O at 0.37 Å and Sr at 0.58 Å beneath it as cut"]}, "method": {"name": "r²SCAN on a slab", "program": "dft"}, "notes": ["The slab's two sides differ, so its energy and stress are their means, and any pair of numbers is in the order of the terminations.", "The slab is bare and stoichiometric. A learned potential (PET-OMat) chose its cut.", "The remaining notes are on the crystal's structure and ground state.", "The gap in r²SCAN is typically 20 to 30% too narrow, by our tests."], "caution": "Some of these results are doubtful; see the notes after them.", "values": {"mean_surface_energy_J_per_m2": null, "ionisation_energy_eV": null, "electron_affinity_eV": null}, "structure": {"cell": {"a": 9.836}, "sites": [["Rb", "8a", 0.3106, 0.3106, 0.3106], ["Sr", "8a", 0.0404, 0.0404, 0.0404], ["C", "12b", 0.3413, 0, 0.25], ["O", "12b", 0.4732, 0, 0.25], ["O", "24c", 0.0193, 0.362, 0.2772]], "relaxed_in": "r²SCAN", "starting_structure": "a calculated one from the Materials Project", "slab": {"atoms": 192, "thickness_A": 17.0, "surface_cell": {"a": 13.91, "b": 13.91, "gamma": 60.0}}}, "ground_state": {"method": "r²SCAN", "program": "dft", "energy_above_hull_meV_per_atom": 1, "magnetic_order": "none"}, "notes_on_the_results": {"notes": ["As cut, the slab has an electric field inside, from a polar cut or from charge that passes between its sides, and it wasn't relaxed. Another termination of this face needn't have one. Such a field tilts a slab's levels, and makes its energy depend on its thickness. So its figures are unreliable, and none is given as a value.", "The cut breaks 10.7 Rb–O (2.89 to 2.93 Å), 10.7 Sr–O (2.58 to 2.89 Å) and 5.4 Rb–C (3.13 Å) bonds per nm², besides 5.4 Rb–O (3.50 Å) contacts, for the two new faces together."], "on_the_method": {"known_error": "None applies, since it gives no value."}}, "run_times": {"this_property": ["The learned potential PET-OMat, first guess at the structure, which DFT may not use (32 atoms): 12 s on 4 vCPUs (AMD EPYC).", "The learned potential PET-OMat, screening and relaxations of candidate slabs, 5 runs (at most 128 atoms): from 4.3 min (1 face) to 16 min (7 faces) on 16 vCPUs, summing to 37 min.", "r²SCAN single point, 18 runs: from 15 s (32 atoms, 36 k-points) to 16 min (192 atoms, 24 k-points, cell with vacuum) on 16 vCPUs, summing to 66 min.", "r²SCAN single point, 4 runs (32 atoms): from 48 s (36 k-points) to 60 s (48 k-points) on 4 vCPUs, summing to 3.5 min.", "r²SCAN relaxation in a fixed cell, 2 runs (4 k-points, cell with vacuum): 46 s (96 atoms, 6 steps) and 2.1 min (160 atoms, 7 steps) on 16 vCPUs.", "r²SCAN single point with band energies (160 atoms, 9 k-points, bands at 14 k-points, cell with vacuum): 4.2 min on 16 vCPUs (AMD EPYC).", "r²SCAN single point with band energies (32 atoms, 3×3×3 k-mesh, bands at 1 k-point): 16 s on 4 vCPUs (AMD EPYC).", "HSE06 single point with band energies (32 atoms, 3×3×3 k-mesh, bands at 2 k-points): 35 s on 16 vCPUs (AMD EPYC).", "Together these used 30 vCPU-hours.", "These runs were for 6 cuts of its faces together."]}}